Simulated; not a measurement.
{"formula": "Zr2PTe2", "space_group": "R-3m", "property": "one free layer's structure and bands, and the energy to peel it off the crystal", "method": {"name": "r²SCAN+rVV10", "program": "dft", "known_error": "In our tests its exfoliation energies lay within the wide scatter of measurements for three crystals and 35% under the one measurement for a fourth, and of gapless layers only graphene has been compared, whose work function it put 0.3 eV too low."}, "notes": ["The layer's values leave out spin–orbit coupling.", "The shortest contact between the crystal's layers is Te–Te.", "The layer was relaxed with about 14 Å of vacuum between its images, keeping its symmetry, and wasn't tested for distortions or unstable vibrations. Its cell is converged to about 0.3% by its stress, with any steps made between relaxations in fixed cells.", "The space group and the ground state are the bulk crystal's, as are the sizes of the errors in the later notes, though their warnings about the method hold for the layer too."], "values": {"exfoliation_energy_meV_per_Å2": 23.3, "exfoliation_energy_meV_per_atom": 59, "layer_band_gap_eV": 0.0, "layer_states_at_fermi_level_per_eV_per_atom": 0.32, "layer_work_function_eV": 5.17, "layer_magnetic_order": "none", "layer_thickness_between_outermost_nuclei_Å": 6.64, "layer_strain_when_freed_percent": 0.0, "layer_spacing_in_the_crystal_Å": 9.88, "shortest_contact_between_layers_Å": 3.92}, "structure": {"free_layer": {"layer_group_in_its_standard_setting": "p-3m1", "cell": {"a": 3.835, "b": 3.835, "gamma": 120.0}, "columns": ["element", "x", "y", "height_Å"], "atoms": [["Zr", 0.6667, 0.3333, -1.442], ["Zr", 0.3333, 0.6667, 1.442], ["P", 0.0, 0.0, 0.0], ["Te", 0.3333, 0.6667, -3.322], ["Te", 0.6667, 0.3333, 3.322]], "relaxed_in": "r²SCAN+rVV10"}, "bulk_crystal": {"cell": {"a": 3.835, "c": 29.634}, "sites": [["Zr", "6c", 0, 0, 0.3821], ["P", "3a", 0, 0, 0], ["Te", "6c", 0, 0, 0.2213]], "relaxed_in": "r²SCAN+rVV10", "starting_structure": "a calculated one from the Materials Project"}}, "ground_state": {"method": "r²SCAN+rVV10", "program": "dft", "energy_above_hull_meV_per_atom": 0, "magnetic_order": "none"}, "run_times": {"this_property": ["r²SCAN+rVV10 single point, 8 runs (5 atoms): from 9 s (225 k-points, cell with vacuum) to 34 s (1,575 k-points) on 4 vCPUs (AMD EPYC), summing to 2.4 min.", "r²SCAN+rVV10 single point (5 atoms, 1,575 k-points): 19 s on 16 vCPUs (AMD EPYC).", "r²SCAN+rVV10 relaxation in a fixed cell, 2 runs (5 atoms, 225 k-points, cell with vacuum, 4 steps): 8 to 9 s each on 16 vCPUs (AMD EPYC).", "r²SCAN+rVV10 single point with band energies (5 atoms, 225 k-points, bands at 115 k-points, cell with vacuum): 9 s on 16 vCPUs (AMD EPYC).", "Together these used 22 vCPU-minutes."]}}